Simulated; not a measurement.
{"formula": "GaO", "space_group": "Immm", "property": "relaxed structure and formation energy", "method": {"name": "r²SCAN", "program": "dft", "known_error": "On oxides and halides in our tests, it missed measured formation enthalpies by 0.07 eV per atom and volumes by 1% on average. Its competing phases and elements may have used one too. Put on one zero, their energies agreed within 0.13 meV per atom in nine of ten, but about one magnetic run in fifty ended in another state."}, "notes": ["A learned potential took the relaxation's first steps, and DFT finished it. No distortion of lower symmetry was looked for, except any that an order of spins or orbitals brings, so the crystal may be unstable against one.", "The hull is built from a list of measured and predicted phases of these elements, in the same method. Most of those were relaxed by a learned potential and then loosely by DFT, which in a few left the potential's cell as it was.", "The formation energy is relative to α-Ga and O₂ molecules.", "The gap in r²SCAN is typically 20 to 30% too narrow, by our tests."], "structure": {"cell": {"a": 3.29, "b": 3.954, "c": 8.229}, "sites": [["Ga", "4i", 0, 0, 0.1472], ["O", "4j", 0.5, 0, 0.2734]], "relaxed_in": "r²SCAN", "before_relaxation": {"source": "a calculated one from the Alexandria database", "space_group": "Immm", "cell": {"a": 3.34, "b": 4.02, "c": 8.338}, "sites": [["Ga", "4i", 0, 0, 0.1469], ["O", "4j", 0.5, 0, 0.2727]]}}, "values": {"formation_energy_eV_per_atom": -1.696, "energy_above_hull_meV_per_atom": 73, "cohesive_energy_eV_per_atom": 4.54, "band_gap_eV": 2.41, "gap_is_direct": true, "least_direct_gap_eV": 2.41, "density_g_per_cm3": 5.32, "volume_Å3_per_atom": 13.38, "magnetic_order": "none", "dimensions_of_bonding": 3, "is_polar": false, "nearest_neighbours_Å": {"Ga–O": 1.95}, "neighbours": {"Ga": "4 O (2 at 1.95 and 2 at 2.08 Å) and 1 Ga at 2.42 Å [GaO₄, all to one side, with angles of 80, 115 and 143°]", "O": "4 Ga (2 at 1.95 and 2 at 2.08 Å)"}, "lowest_mixture_of_other_formulas": [{"formula": "Ga2O3", "space_group": "C2/m", "share_of_atoms": 0.833, "formation_energy_eV_per_atom": -2.087, "structure_is_from": "the Materials Project"}, {"formula": "Ga", "share_of_atoms": 0.167}], "energy_above_that_mixture_meV_per_atom": 44}, "notes_on_the_results": {"notes": ["Through its 4 O, Ga shares edges with 4 Ga, and corners with 4 Ga (Ga–O–Ga 115 to 143°).", "The crystal lies 73 meV per atom above another structure of this formula, one from our own calculations in space group Pbca. That structure has a formation energy of −1.769 eV per atom and 14.3 Å³ per atom, and is listed with 16 atoms in its primitive cell. On its own mesh of k-points, that structure's gap is 2.4 eV in r²SCAN.", "No moments survive from a start with parallel spins.", "The band gap is direct, at the zone-boundary point k = (0, 0, 1). The valence bands are as high at a point near k = (0.13, 0, 1), to within 0.01 eV. Here k is in the reciprocal axes of the conventional cell."]}, "run_times": {"relaxation_and_ground_state": ["The learned potential PET-MAD, first guess at the structure, which DFT may not use (4 atoms): 9 s on 4 vCPUs (Intel Xeon).", "r²SCAN single point, 2 runs (4 atoms): 5 s (160 k-points, spin-polarised) and 8 s (768 k-points) on 4 vCPUs (AMD EPYC).", "r²SCAN relaxation (4 atoms, 160 k-points, 7 steps): 7 s on 4 vCPUs (AMD EPYC).", "r²SCAN single point with band energies, 2 runs (4 atoms, 160 k-points): 6 s (bands at 11 k-points) and 7 s (bands at 163 k-points) on 4 vCPUs (AMD EPYC).", "Together these used 2.8 vCPU-minutes."]}}